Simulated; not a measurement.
{"formula": "CoO2", "space_group": "C2/m", "property": "orbital make-up of the electronic states", "method": {"name": "r²SCAN+U+rVV10 (U = 2.3 eV on Co), with Löwdin's projections of the states", "program": "our DFT code", "known_error": "In our tests on eleven compounds of Cr to Ni, VASP's U, which acts on other orbitals than our DFT code's, gave the d states 1 to 9 points more of the valence edge, in one made the lowest empty state another band's, and moved the d states' centre up by up to 0.4 eV and the anion's p down by up to 0.6 in the five where those were compared, while another choice of orbitals often changes a share by 10 to 60% of itself."}, "notes": ["Our DFT code projects the states on free atoms' orbitals, made orthogonal by Löwdin's method, and our own script averages over energy, so counts and shares are approximate.", "A shell's centre is the mean energy of the middle 80% of its filled states, over all its element's atoms, and its marks are the means around their 10% and 90% points. Its count includes its share of the bonds, so a formally empty shell has one too.", "What a shell has below the lowest energy that is counted, as in the 2s bands of N, O and F, is left out, so its count can be short.", "Energies are from the valence-band top, and states are counted down to −12 eV. A shell may have gaps between its marks, so its centre is a mean and needn't be a level. Weight in a distant band can pull a mark far out, and the centre too.", "The U lowers the filled states of the shell that it acts on and raises the empty ones, so these figures depend on its size.", "The shares of the highest filled and the lowest empty state are means over any states that are degenerate with them. Those within 0.3 eV can differ, since a flatter band nearby can outweigh that state.", "The rest of the states lies in shells that aren't named, such as most elements' outer s, or in no orbital, as between the atoms. Most metals' empty p shells aren't projected on, so their neighbours' counts and shares take in part of that weight.", "The remaining notes are on the crystal's structure and ground state.", "In our tests on oxides, the gap in r²SCAN with a U missed measured ones by 0.5 eV on average, and was about as often too wide as too narrow.", "r²SCAN+U+rVV10 can choose the wrong magnetic order, or give one to a crystal that really has none.", "With a U, an order of the d orbitals can distort a crystal far more than it really does."], "caution": "The crystal's structure or ground state is in some doubt; see the notes after the results.", "structure": {"cell": {"a": 4.896, "b": 2.781, "c": 8.855, "beta": 101.05}, "sites": [["Co", "2a", 0, 0, 0], ["Co", "2d", 0, 0.5, 0.5], ["O", "4i", 0.1302, 0, 0.3929], ["O", "4i", 0.2955, 0, 0.8929]], "relaxed_in": "r²SCAN+U+rVV10 (U = 2.3 eV on Co)", "starting_structure": "a calculated one from the Materials Project"}, "values": {"filled_shells": {"Co 3d": {"electrons_per_atom": 6.9, "centre_eV": -3.58, "lower_mark_eV": -6.0, "upper_mark_eV": -1.0}, "O 2p": {"electrons_per_atom": 4.8, "centre_eV": -3.06, "lower_mark_eV": -5.9, "upper_mark_eV": -0.7}}, "shares_within_0.3_eV_of_the_valence_band_top_percent": {"O 2p": 82, "Co 3d": 17, "the rest": 1}, "shares_within_0.3_eV_of_the_conduction_band_bottom_percent": {"Co 3d": 85, "O 2p": 13, "the rest": 2}, "shares_of_the_highest_filled_state_percent": {"O 2p": 91, "Co 3d": 8, "the rest": 1}, "shares_of_the_lowest_empty_state_percent": {"Co 3d": 93, "O 2p": 6, "the rest": 2}}, "ground_state": {"method": "r²SCAN+U+rVV10", "program": "our DFT code", "energy_above_hull_meV_per_atom": 200, "magnetic_order": "antiferromagnetic"}, "notes_on_the_results": {"notes": ["The remaining notes are on the crystal's structure and ground state.", "The crystal's structure is within 0.1 Å of space group R-3m.", "The crystal's relaxation began in space group C2/c with 6 atoms in the primitive cell, and didn't keep that symmetry.", "Another structure of this formula, one from our own calculations in space group Pnnm, lies 85 meV per atom below the crystal.", "Another structure of this formula, in space group C2/m, lies 52 meV per atom below the crystal.", "The electrons with a U may settle in several states, and this is the lowest that a search found in this cell."]}, "run_times": {"this_property": ["Our DFT code, r²SCAN+U+rVV10 single point with density of states (12 atoms, 135 k-points, 1,680-point k-mesh for the density of states, spin-polarised): 2.3 min on 16 vCPUs (AMD EPYC)."]}}